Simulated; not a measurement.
{"formula": "BeCdGe2P4", "space_group": "I-4", "property": "point defect", "of": {"defect": "Sb on Ge's site", "site": ["Ge", "2b", 0, 0, 0.5]}, "method": {"name": "HSE06 supercell at one k-point, with the atoms held where r²SCAN left them after a search in PBEsol, and corrected for its size", "program": "VASP 6.6.1, with our DFT code for the band gap and the permittivities, and pydefect 0.10.1 for the correction"}, "notes": ["Charges from +1 to −1 were calculated, in a supercell of 48 atoms whose images lie 10.1 Å apart. There, at one mean-value k-point, away from Γ, VASP relaxed eleven defect structures with PBEsol, and then, with r²SCAN, the best at each charge that the defect held. A relaxation stops, often at its first step in the second functional, once it is predicted to gain under 4 meV more in the first or 8 meV in the second, and that gain is counted. One that runs out of steps may have up to 50 meV left. The size correction (after Kumagai and Oba) uses a static permittivity of 12.0 to 12.4 by axis. Of two sites it is on the one that is lowest at a charge of +1, by 0.06 eV in PBEsol. Its other charges were started only there, and on another site its levels may differ.", "Only the nearest neighbours are listed, so longer bonds may be left out.", "The remaining notes are on the crystal's structure and ground state.", "The gap in r²SCAN is typically 20 to 30% too narrow, by our tests."], "structure": {"cell": {"a": 5.444, "c": 10.735}, "sites": [["Be", "2a", 0, 0, 0], ["Cd", "2c", 0, 0.5, 0.25], ["Ge", "2b", 0, 0, 0.5], ["Ge", "2d", 0, 0.5, 0.75], ["P", "8g", 0.2247, 0.2538, 0.8854]], "relaxed_in": "r²SCAN", "starting_structure": "a calculated one from the Open Quantum Materials Database"}, "values": {"host_band_gap_eV": 1.72, "stable_charges": [1, 0, -1], "transition_levels": [{"charges": "+1/0", "above_valence_band_eV": 1.24, "below_conduction_band_eV": 0.48}, {"charges": "0/-1", "above_valence_band_eV": 1.5, "below_conduction_band_eV": 0.22}]}, "ground_state": {"method": "r²SCAN", "program": "our DFT code", "energy_above_hull_meV_per_atom": 44, "magnetic_order": "none"}, "notes_on_the_results": {"notes": ["VASP then ran HSE06 on three of the defect's structures and on the perfect cell, with the atoms held. Those are the states that were stable in r²SCAN or might become so, and the hybrid hasn't tested any other charge. The valence-band top is the perfect cell's highest level, moved by r²SCAN's step from its k-point to the true top, and the gap of 1.7 eV is HSE06's by our DFT code.", "As the Fermi level rises through the gap, the defect's charge goes from +1 to 0, then −1. (+1/0) lies 1.24 eV above the valence-band top and 0.48 eV below the conduction-band bottom. (0/−1) lies 1.50 eV above the valence-band top and 0.22 eV below the conduction-band bottom.", "Counting from the valence-band top, the study from r²SCAN's energies, in the same gap, has (+1/0) at 1.11 eV; (0/−1) at 1.43 eV.", "At a charge of +1, it has 4 P at 2.51 Å, where Ge had 4 P at 2.36 Å. At a charge of 0, with one unpaired electron and 63% of the atoms' spin on two P and one Sb, it has 4 P at 2.55 to 2.58 Å, where Ge had 4 P at 2.36 Å. At a charge of −1, it has 4 P at 2.59 to 2.66 Å, where Ge had 4 P at 2.36 Å, and lies 0.3 Å off the site."], "on_the_method": {"known_error": "Twenty donors' levels were 0.13 eV from measured ones on average, but the eight deeper than 0.1 eV were 0.3 off and the worst 1.2."}}, "run_times": {"this_property": ["Our DFT code, r²SCAN single point (8 atoms, 75 k-points): 9 s on 4 vCPUs (Intel Xeon Platinum 8259CL).", "Our DFT code, HSE06 single point with band energies (8 atoms, 5×5×5 k-mesh, bands at 4 k-points): 77 s on 16 vCPUs (Intel Xeon).", "Our DFT code, r²SCAN single point with band energies (8 atoms, 128 k-points, bands at 4 k-points): 9 s on 4 vCPUs (Intel Xeon).", "Our DFT code, r²SCAN DFPT Γ-point phonons, permittivity and Born charges with their ground state (8 atoms, 5×5×5 k-mesh, further k-points of its own for the field's response): 23 s on 16 vCPUs (AMD EPYC).", "pydefect, finite-size charge corrections, 12 runs: 2 s each on 4 vCPUs (AMD EPYC), summing to 24 s.", "Its runs, timed or not, include those on the perfect crystal, and the semilocal search for the defect's structures."]}}